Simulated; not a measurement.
{"material": "amorphous Ga₀.₆Ge₀.₄O₁.₇ on GaN", "family": "amorphous insulators on GaN and silicon carbide", "design": {"channel": "GaN", "host": "Ga", "guest": "Ge", "share": 0.4, "nitrogen": 0}, "what": "one cell of amorphous Ga₀.₆Ge₀.₄O₁.₇", "formula": "Ga26Ge17O73", "method": "Quenched from the melt with the learned potential PET-MAD, which also gave the vibrations, and relaxed with its cell in r²SCAN (our DFT code). The gap with vibrations is from one snapshot, so its difference from the gap at rest is noisy. A gap is at Γ. It passes over one filled level for every 20 anions, and up to as many empty ones that are spread over fewer than ten atoms. The optical permittivity is from r²SCAN in VASP.", "check_against_measurements": {"summary": "Barriers for holes were compared with 18 photoemission values from three groups, mostly of simple oxides on GaN. A change of insulator within one group's values was 0.63 eV off, against 1.03 eV for predicting no change, but among the metal oxides alone it was hardly better than predicting no change. Barriers for electrons failed the same check (1.6 eV off, no better than no change), and oxynitrides, the interface's own dipole and the other properties are unchecked.", "properties": {"barrier for holes": {"bar": "missed, with an error in a change of 0.63 eV, where 0.5 was allowed and predicting no change gives 1.03", "least_change_taken_as_resolved": "0.65 eV"}}, "failed": {"barrier for electrons": "an error in a change of 1.63 eV, against a bar of 0.50 and 1.60 for predicting no change"}}, "known_limit": "Against 12 measured cases on GaN and SiC, ten of this method's conduction edges were within about 0.8 eV, as often high as low. MgO's was about 3 eV too low, and that of an oxide of Al and Ti 1.5 eV too high. So a change in the barrier for electrons between insulators was no better than predicting none.", "caveats": ["By our own rule, a cell is partly crystallised if its cations' strongest Bragg peak is over half a perfect crystal's. Glassy ones have 0.15 to 0.4 of it, and some lie between.", "The hybrid's gaps of these glasses can miss those of real films by about 2 eV either way. Silica's is 9.9 eV against a measured 8.9 (Afanas'ev and Stesmans, 2000), and MgO's barriers on GaN are 2.3 eV for holes and 0.1 for electrons, against a measured 1.2 and 2.8 (Supardan and colleagues, 2019)."], "quench_ps": 15.0, "partly_crystallised": false, "density_g_cm3": 3.977, "optical_permittivity_zz": 2.853, "gap_ev": {"r2scan": 2.715, "hse06": 3.876, "dielectric_dependent_pbe0": 5.669, "dielectric_dependent_pbe0_with_vibrations": 5.554}, "cations": {"Ga": {"anions_around": 4.115, "median_bond_angstrom": 1.869}, "Ge": {"anions_around": 4.059, "median_bond_angstrom": 1.751}}, "largest_force_left_ev_angstrom": 0.025, "structure_from_learned_potential": {"lattice_angstrom": [[12.042, 0.0, 0.0], [0.0, 12.042, 0.0], [0.0, 0.0, 12.042]], "sites_fractional": [["O", 0.2391, 0.583, 0.1668], ["O", 0.6325, 0.7699, 0.602], ["O", 0.3857, 0.7751, 0.5654], ["O", 0.2872, 0.8156, 0.3501], ["Ga", 0.9587, 0.9874, 0.6477], ["Ga", 0.8944, 0.8004, 0.8113], ["Ga", 0.2653, 0.4816, 0.0363], ["Ga", 0.653, 0.2214, 0.2505], ["O", 0.8007, 0.1213, 0.4678], ["O", 0.1576, 0.7746, 0.557], ["O", 0.0099, 0.5907, 0.1253], ["Ga", 0.4138, 0.2794, 0.8912], ["O", 0.7605, 0.4991, 0.1363], ["O", 0.1469, 0.4165, 0.78], ["Ga", 0.0285, 0.3631, 0.9304], ["Ge", 0.6888, 0.2644, 0.8925], ["Ga", 0.0524, 0.4939, 0.6749], ["O", 0.1284, 0.3977, 0.0419], ["O", 0.8901, 0.9586, 0.3132], ["Ga", 0.6711, 0.6054, 0.0875], ["O", 0.3889, 0.7611, 0.993], ["Ga", 0.1292, 0.6881, 0.1693], ["O", 0.7084, 0.9156, 0.157], ["Ga", 0.7375, 0.6525, 0.6324], ["O", 0.3328, 0.3996, 0.1494], ["O", 0.3373, 0.2029, 0.2544], ["Ga", 0.5201, 0.0861, 0.4343], ["O", 0.8503, 0.6609, 0.533], ["O", 0.7855, 0.3311, 0.8068], ["O", 0.9162, 0.5024, 0.3639], ["O", 0.7412, 0.135, 0.6976], ["O", 0.0684, 0.7789, 0.2754], ["O", 0.2344, 0.5892, 0.9211], ["Ga", 0.0403, 0.424, 0.4143], ["O", 0.545, 0.2994, 0.1924], ["O", 0.7707, 0.7371, 0.758], ["O", 0.5566, 0.2817, 0.8453], ["O", 0.6459, 0.9628, 0.7813], ["O", 0.2189, 0.7993, 0.7979], ["Ga", 0.5732, 0.8357, 0.1577], ["Ge", 0.8411, 0.2607, 0.0888], ["Ge", 0.3321, 0.2477, 0.3918], ["O", 0.9189, 0.8512, 0.1103], ["Ge", 0.5153, 0.7181, 0.9411], ["O", 0.6088, 0.8177, 0.0058], ["O", 0.7541, 0.3107, 0.3382], ["O", 0.6158, 0.6957, 0.205], ["O", 0.3211, 0.2339, 0.7728], ["Ge", 0.7667, 0.0381, 0.8129], ["O", 0.1595, 0.7834, 0.0515], ["Ge", 0.1861, 0.2713, 0.7595], ["Ga", 0.7625, 0.0163, 0.2572], ["Ge", 0.8212, 0.2627, 0.4627], ["O", 0.8275, 0.9122, 0.9019], ["O", 0.1228, 0.4259, 0.2911], ["O", 0.3226, 0.5213, 0.6613], ["O", 0.715, 0.545, 0.3585], ["O", 0.316, 0.3962, 0.4069], ["Ge", 0.4083, 0.274, 0.149], ["Ga", 0.0349, 0.8602, 0.0068], ["O", 0.7478, 0.3308, 0.5632], ["Ge", 0.7871, 0.4059, 0.6841], ["O", 0.82, 0.9416, 0.6103], ["Ga", 0.6341, 0.8208, 0.7509], ["O", 0.7406, 0.1288, 0.9234], ["O", 0.07, 0.9993, 0.9748], ["O", 0.7002, 0.5193, 0.6857], ["O", 0.9246, 0.4275, 0.6484], ["Ge", 0.7288, 0.0517, 0.5803], ["O", 0.9754, 0.2772, 0.4528], ["O", 0.0054, 0.8533, 0.7128], ["O", 0.9148, 0.3531, 0.1803], ["Ga", 0.2834, 0.5042, 0.8023], ["Ga", 0.3205, 0.5029, 0.2777], ["O", 0.4648, 0.5282, 0.26], ["O", 0.9828, 0.7388, 0.9184], ["Ga", 0.5712, 0.6032, 0.3241], ["O", 0.0922, 0.2311, 0.8637], ["O", 0.5283, 0.8275, 0.3872], ["O", 0.3471, 0.4172, 0.9115], ["O", 0.7896, 0.6851, 0.0177], ["Ga", 0.9238, 0.6094, 0.9957], ["Ga", 0.7718, 0.8407, 0.0317], ["Ge", 0.8327, 0.6238, 0.3978], ["Ga", 0.7997, 0.4428, 0.2647], ["Ga", 0.0029, 0.1093, 0.9067], ["Ga", 0.2744, 0.4897, 0.5247], ["O", 0.3988, 0.208, 0.023], ["O", 0.2001, 0.1941, 0.4302], ["O", 0.2754, 0.606, 0.4247], ["Ge", 0.2737, 0.744, 0.4756], ["Ga", 0.0465, 0.4434, 0.1633], ["O", 0.6315, 0.086, 0.3161], ["O", 0.8418, 0.7295, 0.3017], ["Ge", 0.0863, 0.1823, 0.5144], ["O", 0.7231, 0.316, 0.0266], ["O", 0.1146, 0.249, 0.638], ["O", 0.9388, 0.4815, 0.9164], ["O", 0.5407, 0.6162, 0.472], ["O", 0.3916, 0.0171, 0.3999], ["Ga", 0.254, 0.742, 0.9344], ["Ge", 0.4079, 0.895, 0.329], ["O", 0.0418, 0.0504, 0.5408], ["O", 0.5235, 0.7341, 0.7989], ["O", 0.9464, 0.2299, 0.9944], ["Ge", 0.9359, 0.8326, 0.2574], ["O", 0.4474, 0.9057, 0.192], ["O", 0.5591, 0.5892, 0.9886], ["Ge", 0.1244, 0.7601, 0.6986], ["Ge", 0.5188, 0.7506, 0.5123], ["O", 0.598, 0.0148, 0.5399], ["O", 0.1191, 0.4668, 0.5365], ["O", 0.4579, 0.2231, 0.4578], ["O", 0.7815, 0.1575, 0.1773], ["O", 0.0617, 0.6334, 0.7223], ["O", 0.9227, 0.0624, 0.7833]]}, "structure_after_r2scan": {"lattice_angstrom": [[11.877, 0.244, 0.041], [0.244, 12.176, 0.234], [0.041, 0.234, 12.18]], "sites_fractional": [["O", 0.2366, 0.5771, 0.1584], ["O", 0.6287, 0.7698, 0.6015], ["O", 0.3804, 0.7735, 0.5627], ["O", 0.2793, 0.8266, 0.3526], ["Ga", 0.9605, 0.9935, 0.6559], ["Ga", 0.8911, 0.7997, 0.8076], ["Ga", 0.2665, 0.4775, 0.0309], ["Ga", 0.6642, 0.2248, 0.2658], ["O", 0.8046, 0.1302, 0.479], ["O", 0.15, 0.7768, 0.5537], ["O", 0.0053, 0.584, 0.1213], ["Ga", 0.4219, 0.2758, 0.8981], ["O", 0.7453, 0.488, 0.1389], ["O", 0.1517, 0.4158, 0.78], ["Ga", 0.0276, 0.362, 0.9269], ["Ge", 0.6937, 0.262, 0.8927], ["Ga", 0.0573, 0.4964, 0.6705], ["O", 0.1305, 0.3936, 0.0363], ["O", 0.8864, 0.9516, 0.3042], ["Ga", 0.6642, 0.6045, 0.0901], ["O", 0.3804, 0.7676, 0.9884], ["Ga", 0.1215, 0.68, 0.1611], ["O", 0.7, 0.9176, 0.1504], ["Ga", 0.737, 0.6517, 0.6362], ["O", 0.343, 0.4013, 0.1452], ["O", 0.3465, 0.2088, 0.2565], ["Ga", 0.5195, 0.0812, 0.4331], ["O", 0.8474, 0.649, 0.5323], ["O", 0.797, 0.3188, 0.8071], ["O", 0.9176, 0.5009, 0.3618], ["O", 0.7276, 0.1354, 0.6999], ["O", 0.0639, 0.7643, 0.2706], ["O", 0.2372, 0.5873, 0.9159], ["Ga", 0.0476, 0.4252, 0.4118], ["O", 0.5545, 0.3081, 0.2086], ["O", 0.7699, 0.7382, 0.7542], ["O", 0.5619, 0.2872, 0.8414], ["O", 0.6396, 0.9618, 0.7841], ["O", 0.2203, 0.7908, 0.7891], ["Ga", 0.5651, 0.8392, 0.1544], ["Ge", 0.8429, 0.2643, 0.0915], ["Ge", 0.3325, 0.2493, 0.3915], ["O", 0.9117, 0.8434, 0.1071], ["Ge", 0.5108, 0.7248, 0.9401], ["O", 0.601, 0.8207, 0.0047], ["O", 0.7622, 0.3125, 0.3459], ["O", 0.6084, 0.6975, 0.2032], ["O", 0.3234, 0.2224, 0.7967], ["Ge", 0.7589, 0.0364, 0.8143], ["O", 0.1514, 0.7771, 0.0443], ["Ge", 0.1925, 0.2714, 0.7625], ["Ga", 0.7579, 0.013, 0.2455], ["Ge", 0.8273, 0.2688, 0.4732], ["O", 0.823, 0.9077, 0.8996], ["O", 0.1263, 0.4219, 0.2862], ["O", 0.3201, 0.5199, 0.6579], ["O", 0.7139, 0.5452, 0.3562], ["O", 0.3156, 0.3973, 0.4055], ["Ge", 0.4245, 0.2772, 0.1544], ["Ga", 0.0247, 0.8586, 0.0003], ["O", 0.7542, 0.3444, 0.5673], ["Ge", 0.7958, 0.4053, 0.6906], ["O", 0.8233, 0.9473, 0.6174], ["Ga", 0.6307, 0.8248, 0.7456], ["O", 0.7386, 0.1231, 0.9249], ["O", 0.0611, 0.9961, 0.9696], ["O", 0.7084, 0.5207, 0.6992], ["O", 0.9375, 0.4166, 0.661], ["Ge", 0.727, 0.0566, 0.584], ["O", 0.9821, 0.2833, 0.464], ["O", 0.0052, 0.8543, 0.7148], ["O", 0.9163, 0.3526, 0.1789], ["Ga", 0.2864, 0.5018, 0.7999], ["Ga", 0.3197, 0.4971, 0.2695], ["O", 0.4622, 0.5327, 0.2659], ["O", 0.9789, 0.7359, 0.9166], ["Ga", 0.5669, 0.6064, 0.3256], ["O", 0.0795, 0.2325, 0.8482], ["O", 0.5248, 0.8292, 0.3863], ["O", 0.3513, 0.4135, 0.9106], ["O", 0.7839, 0.6823, 0.0207], ["Ga", 0.9208, 0.6077, 0.9918], ["Ga", 0.7643, 0.8371, 0.0294], ["Ge", 0.8293, 0.6196, 0.3981], ["Ga", 0.8008, 0.4437, 0.2666], ["Ga", 0.9949, 0.1132, 0.905], ["Ga", 0.278, 0.4922, 0.5211], ["O", 0.4275, 0.209, 0.0339], ["O", 0.1968, 0.1968, 0.4182], ["O", 0.275, 0.6118, 0.4245], ["Ge", 0.2687, 0.7457, 0.4733], ["Ga", 0.0487, 0.4367, 0.1588], ["O", 0.6354, 0.0856, 0.3185], ["O", 0.834, 0.729, 0.304], ["Ge", 0.0989, 0.1896, 0.5225], ["O", 0.723, 0.3142, 0.0227], ["O", 0.164, 0.2588, 0.6249], ["O", 0.9345, 0.4817, 0.9167], ["O", 0.5454, 0.6188, 0.4737], ["O", 0.3895, 0.0197, 0.3988], ["Ga", 0.2486, 0.7382, 0.9292], ["Ge", 0.4013, 0.9006, 0.3287], ["O", 0.0544, 0.0637, 0.5641], ["O", 0.5216, 0.7408, 0.7992], ["O", 0.9503, 0.2301, 0.9985], ["Ge", 0.9304, 0.825, 0.2532], ["O", 0.4379, 0.9108, 0.1918], ["O", 0.5539, 0.5947, 0.99], ["Ge", 0.1225, 0.757, 0.6946], ["Ge", 0.5166, 0.7509, 0.5113], ["O", 0.6011, 0.0118, 0.54], ["O", 0.1197, 0.4743, 0.5309], ["O", 0.4567, 0.2174, 0.4618], ["O", 0.7871, 0.1606, 0.1824], ["O", 0.058, 0.6331, 0.7181], ["O", 0.9167, 0.0645, 0.7854]]}, "run_times": ["r²SCAN and HSE06 on the channel's crystal in our DFT code (4 atoms): 11 s on 16 vCPUs (Intel Xeon).", "melt, quench and vibrations of the glass with PET-MAD, 6 runs (116 atoms): 2,116 to 2,447 s each on 4 vCPUs (AMD EPYC).", "r²SCAN relaxation of the glass in our DFT code, 6 runs (116 atoms): 174 to 456 s each on 16 vCPUs (AMD EPYC, Intel Xeon).", "levels of the glass in our DFT code, once with HSE06 and twice with dielectric-dependent PBE0, 6 runs (116 atoms): 401 to 1,393 s each on 16 vCPUs (AMD EPYC).", "melt and quench of the insulator on the channel with PET-MAD, 10 runs (304 atoms): 1,415 to 4,714 s each on 16 vCPUs (AMD EPYC).", "r²SCAN relaxation of the stack in our DFT code, 10 runs (394 atoms): 307 to 777 s each on 16 vCPUs (AMD EPYC, Intel Xeon)."]}